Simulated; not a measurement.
{"formula": "CmPt2Sn", "space_group": "P6_3/mmc", "property": "orbital make-up of the electronic states", "method": {"name": "r²SCAN, with Löwdin's projections of the states", "program": "our DFT code", "known_error": "In our tests on 61 crystals, our DFT code and VASP agreed within 0.05 eV on a centre and 1 point on a share nine times in ten, but another choice of orbitals often changes a share by 10 to 60% of itself, and typically moves a centre by 0.1 eV, or by 0.3 for an early metal's d and 0.7 for a metal's p."}, "notes": ["Our DFT code projects the states on free atoms' orbitals, made orthogonal by Löwdin's method, and our own script averages over energy, so counts and shares are approximate.", "A shell's centre is the mean energy of the middle 80% of its filled states, over all its element's atoms, and its marks are the means around their 10% and 90% points. Its count includes its share of the bonds, so a formally empty shell has one too.", "Energies are from the Fermi level, and states are counted down to −12 eV, or −17 for Cm 6d, Sn 5s and Sn 5p. A shell may have gaps between its marks, so its centre is a mean and needn't be a level. Weight in a distant band can pull a mark far out, and the centre too.", "In reality the 5f states of Cm are much changed by spin–orbit coupling and by correlation, which are left out, so their figures are only a rough guide.", "Densities of states are of both spins, and are converged to about 5%, except beside narrow peaks and in dips. Those at the Fermi level are averaged over about 0.1 eV, so beside a steep edge they take in its tail.", "The rest of the states lies in shells that aren't named, such as most elements' outer s, or in no orbital, as between the atoms. Most metals' empty p shells aren't projected on, so their neighbours' counts and shares take in part of that weight.", "The d shell of Cm is wide enough to take in part of the neighbours' states, so its weight in the filled states and at the Fermi level can be too high.", "These states are calculated without spin–orbit coupling, which would split Pt 5d and Sn 5p.", "The remaining notes are on the crystal's structure and ground state.", "Nearly all the compounds of Cm from which the hull is built are copies of like elements' compounds, so a missing competing phase is likelier than usual.", "r²SCAN can choose the wrong magnetic order in a metal."], "values": {"filled_shells": {"Cm 6d": {"electrons_per_atom": 2.2, "centre_eV": -3.13, "lower_mark_eV": -7.1, "upper_mark_eV": -0.5}, "Cm 5f": {"electrons_per_atom": 7.1, "centre_eV": -3.2, "lower_mark_eV": -3.8, "upper_mark_eV": -2.6}, "Pt 5d": {"electrons_per_atom": 9.0, "centre_eV": -3.4, "lower_mark_eV": -5.1, "upper_mark_eV": -1.8}, "Sn 5s": {"electrons_per_atom": 1.3, "centre_eV": -8.17, "lower_mark_eV": -9.7, "upper_mark_eV": -2.1}, "Sn 5p": {"electrons_per_atom": 2.7, "centre_eV": -3.66, "lower_mark_eV": -6.2, "upper_mark_eV": -0.4}}, "states_at_the_fermi_level_per_eV_per_atom": 0.45, "mean_states_per_eV_per_atom_in_ranges_from_the_fermi_level": {"−1.5 to 0 eV": 0.48, "−0.3 to 0 eV": 0.49, "0 to 0.3 eV": 0.4, "0 to 1.5 eV": 0.47}, "shares_at_the_fermi_level_percent": {"Sn 5p": 30, "Cm 6d": 26, "Pt 5d": 22, "Cm 5f": 4, "Sn 5s": 2, "the rest": 16}, "states_at_the_fermi_level_per_eV_per_atom_of_its_element": {"Cm 6d": 0.46, "Cm 5f": 0.075, "Pt 5d": 0.2, "Sn 5s": 0.038, "Sn 5p": 0.54}}, "structure": {"cell": {"a": 4.565, "c": 9.246}, "sites": [["Cm", "2c", "1/3", "2/3", 0.25], ["Pt", "4f", "1/3", "2/3", 0.586], ["Sn", "2a", 0, 0, 0]], "relaxed_in": "r²SCAN", "starting_structure": "a calculated one, made by putting other elements into a structure from the Materials Project or the Crystallography Open Database, with its cell estimated from like compounds, by learned potentials and a fit to DFT's volumes"}, "ground_state": {"method": "r²SCAN", "program": "our DFT code", "energy_above_hull_meV_per_atom": 8, "magnetic_order": "antiferromagnetic"}, "notes_on_the_results": {"notes": ["Within 1.5 eV of the Fermi level the density of states, per eV and atom and averaged over about 0.1 eV, is highest (0.68) at the lower end of that range. Within 1.5 eV of the Fermi level it is lowest (0.31) at +0.40 eV."]}, "run_times": {"this_property": ["Our DFT code, r²SCAN single point with density of states (16 atoms, 160 k-points, 945-point k-mesh for the density of states, spin-polarised): 5.5 min on 16 vCPUs (Intel Xeon)."]}}